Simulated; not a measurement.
{"formula": "Ca2Mg17", "space_group": "R-3m", "property": "orbital make-up of the electronic states", "method": {"name": "r²SCAN, with Löwdin's projections of the states", "program": "our DFT code", "known_error": "In our tests on 61 crystals, our DFT code and VASP agreed within 0.05 eV on a centre and 1 point on a share nine times in ten, but another choice of orbitals often changes a share by 10 to 60% of itself, and typically moves a centre by 0.1 eV, or by 0.3 for an early metal's d and 0.7 for a metal's p."}, "notes": ["Our DFT code projects the states on free atoms' orbitals, made orthogonal by Löwdin's method, and our own script averages over energy, so counts and shares are approximate.", "Densities of states are of both spins, and are converged to about 5%, except beside narrow peaks and in dips. Those at the Fermi level are averaged over about 0.1 eV, so beside a steep edge they take in its tail.", "The empty d shell of Ca is projected on for the shares, and not for the counts.", "The d shell of Ca is wide enough to take in part of the neighbours' states, so its weight at the Fermi level can be too high."], "caution": "Some of these results are doubtful; see the notes after them.", "values": {"states_at_the_fermi_level_per_eV_per_atom": 0.44, "mean_states_per_eV_per_atom_in_ranges_from_the_fermi_level": {"−1.5 to 0 eV": 0.45, "−0.3 to 0 eV": 0.46, "0 to 0.3 eV": 0.42, "0 to 1.5 eV": 0.42}, "shares_at_the_fermi_level_percent": {"Ca 3d": 20, "the rest": 80}, "states_at_the_fermi_level_per_eV_per_atom_of_its_element": {"Ca 3d": 0.85}}, "structure": {"cell": {"a": 10.372, "c": 15.271}, "sites": [["Ca", "6c", 0, 0, 0.3356], ["Mg", "6c", 0, 0, 0.0995], ["Mg", "9d", 0.5, 0, 0.5], ["Mg", "18f", 0.3007, 0, 0], ["Mg", "18h", 0.1644, 0.8356, 0.4861]], "relaxed_in": "r²SCAN", "starting_structure": "a calculated one from the Alexandria database"}, "ground_state": {"method": "r²SCAN", "program": "our DFT code", "energy_above_hull_meV_per_atom": 14, "magnetic_order": "none"}, "notes_on_the_results": {"notes": ["This analysis names no shell of its elements.", "Within 1.5 eV of the Fermi level the density of states, per eV and atom and averaged over about 0.1 eV, is highest (0.66) at the upper end of that range. Within 1.5 eV of the Fermi level it is lowest (0.29) at +0.65 eV.", "The rest of the states lies in shells that aren't named, such as most elements' outer s, or in no orbital, as between the atoms. At the Fermi level it is so large that the named shells are a poor description. Most metals' empty p shells aren't projected on, so their neighbours' counts and shares take in part of that weight."]}, "run_times": {"this_property": ["Our DFT code, r²SCAN single point with density of states (19 atoms, 5×5×5 k-mesh, 9×9×9 k-mesh for the density of states): 32 s on 16 vCPUs (AMD EPYC)."]}}